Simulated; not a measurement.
{"formula": "RbReO4", "space_group": "I4_1/a", "property": "vacancy", "of": {"defect": "Rb vacancy", "charge": 0}, "method": {"name": "r²SCAN supercell, relaxed in a fixed cell", "program": "dft", "known_error": "In 25 pure metals the vacancy's energy was 0.3 eV from the measured one on average and up to 1.1 eV off, and five vacancies other than O's in compounds with a gap were 0.2 to 1.1 eV too low; no alloy or metallic compound was checked, and of magnetic compounds only two oxides, whose O vacancies were 0.3 and 0.9 eV too high."}, "notes": ["It is in a supercell of 60 atoms that repeats every 11.4 Å.", "In the compound the chemical potential of Rb is at most its element's, and wherever it is lower, the vacancy costs less by as much.", "Only the neutral defect was calculated, though in a crystal with a gap a charged one may cost less.", "The values leave out spin–orbit coupling.", "The remaining notes are on the crystal's structure and ground state.", "The gap in r²SCAN is typically 20 to 30% too narrow, by our tests."], "caution": "Some of these results are doubtful; see the notes after them.", "values": {"formation_energy_with_its_atom_put_in_its_element_eV": 6.8, "the_same_with_no_atom_moved_eV": 6.92, "element_as": "bcc Rb (space group Im-3m)", "change_of_net_moment_muB": 1.0}, "structure": {"origin_choice": 2, "cell": {"a": 5.89, "c": 12.98}, "sites": [["Rb", "4a", 0, 0.25, 0.125], ["Re", "4b", 0, 0.25, 0.625], ["O", "16f", 0.1181, 0.0399, 0.7012]], "relaxed_in": "r²SCAN", "starting_structure": "a calculated one from the Materials Project"}, "ground_state": {"method": "r²SCAN", "program": "dft", "energy_above_hull_meV_per_atom": 0, "magnetic_order": "none"}, "notes_on_the_results": {"notes": ["Relaxing moves the nearest atoms: 8 O by 0.11 Å outwards on average.", "The crystal's gap in r²SCAN is 4.73 eV, and the vacancy leaves 1.0 holes in the valence band or near it.", "Many real oxides, nitrides and halides trap a hole on one or two anions beside a cation's vacancy, and a functional without exact exchange tends to spread it. So such a vacancy's empty levels may lie much deeper in the gap, and nothing here shows that it is a shallow acceptor.", "A learned potential (PET-OMat) gave DFT its first guess, and found no other low minimum by pushing the atoms around this vacancy."]}, "run_times": {"this_property": ["The learned potential PET-OMat, relaxations of a supercell with a vacancy (59 atoms, 1 defect position): 4.1 min on 16 vCPUs (AMD EPYC).", "r²SCAN relaxation in a fixed cell, 3 runs (4 k-points): from 10 s (59 atoms, 4 steps) to 16 s (60 atoms, 5 steps) on 16 vCPUs (AMD EPYC), summing to 41 s.", "r²SCAN single point, 5 runs: from 4 s (12 atoms, 20 k-points) to 48 s (59 atoms, 4 k-points, spin-polarised) on 4 vCPUs (AMD EPYC), summing to 2.4 min.", "r²SCAN single point (59 atoms, 3×3×3 k-mesh, spin-polarised): 35 s on 16 vCPUs (Intel Xeon).", "Together these used 96 vCPU-minutes.", "Its runs, timed or not, include those on the perfect crystal, but not any shared ones behind its element's energy."]}}